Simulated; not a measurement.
{"formula": "Ni2TiIn", "space_group": "Fm-3m", "property": "relaxed structure and ground state", "method": {"name": "AM05", "program": "VASP 6.6.1", "in_general": "The crystal is relaxed with density functional theory in VASP, a plane-wave PAW code, using AM05, a GGA functional, with spin. DFT starts from a learned potential's guess (PET-MAD or PET-OMat) where that lies near the starting structure, and from the starting structure too where the guess goes far. A few collinear magnetic orders are tried wherever a moment survives, and the relaxation keeps the starting symmetry unless such an order lowers it. All this is at 0 K, for perfectly ordered crystals, without zero-point energy, spin–orbit coupling, a Hubbard U or long-range dispersion forces. VASP gives the energies, forces and stresses, and our own optimiser moves the atoms and the cell, with the stress corrected for the finite cutoff."}, "structure": {"cell": {"a": 6.033}, "sites": [["Ni", "8c", 0.25, 0.25, 0.25], ["Ti", "4a", 0, 0, 0], ["In", "4b", 0.5, 0.5, 0.5]], "relaxed_in": "AM05", "starting_structure": "a calculated one from the Materials Project", "before_relaxation": {"space_group": "Fm-3m", "cell": {"a": 6.126}, "sites": [["Ni", "8c", 0.25, 0.25, 0.25], ["Ti", "4a", 0, 0, 0], ["In", "4b", 0.5, 0.5, 0.5]]}}, "values": {"volume_Å3_per_atom": 13.72, "density_g_per_cm3": 8.47, "formation_energy_eV_per_atom": -0.384, "band_gap_eV": 0.0, "magnetic_order": "none"}, "notes_on_the_results": {"notes": ["Relaxed Ni₂TiIn: space group Fm-3m, 4 atoms in the primitive cell, 13.72 Å³ per atom, 8.47 g/cm³", "Neighbours: Ni has 4 Ti at 2.61 Å, 4 In at 2.61 Å and 6 Ni at 3.02 Å. Ti has 8 Ni at 2.61 Å and 6 In at 3.02 Å. In has 8 Ni at 2.61 Å and 6 Ti at 3.02 Å.", "Formation energy: −0.384 eV per atom, from ferromagnetic fcc Ni (space group Fm-3m), ω-Ti (space group P6/mmm; AM05 puts this form 16 meV per atom lower than hcp Ti) and tetragonal In (space group I4/mmm).", "Magnetism: no moments. No lower state came from starting with parallel spins.", "Band gap (AM05): none, so it is a metal. The density of states at the Fermi level, averaged over about 0.1 eV, is 0.91 per eV per atom."]}, "run_times": {"this_calculation": ["VASP, AM05 single point, 3 runs (4 atoms, light settings): from 12 s (432 k-points) to 21 s (432 k-points, spin-polarised) on 16 vCPUs (Intel Xeon), summing to 52 s.", "The learned potential PET-OMat, finite-difference Hessian to precondition DFT's relaxation, 2 runs (4 atoms): 8 to 12 s each on 4 vCPUs.", "VASP, AM05 relaxation, 2 runs (4 atoms): 80 s (7×7×7 k-mesh, 5 steps) and 3.7 min (2,000 k-points, 7 steps) on 16 vCPUs (Intel Xeon).", "VASP, AM05 single point with band energies (4 atoms, 9×9×9 k-mesh, bands at 83 k-points): 31 s on 16 vCPUs (Intel Xeon).", "Together these used 1.7 vCPU-hours."]}}